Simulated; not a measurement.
{"formula": "Li7VAs4", "space_group": "C2/c", "property": "electric field gradients and quadrupole couplings", "method": {"name": "r²SCAN", "program": "dft", "known_error": "In our tests on 74 crystals, 83 quadrupole couplings of various elements lay typically 10% from the measured ones, and within 25% four times in five, though small ones can be far off."}, "notes": ["The gradients are for atoms at rest. Vzz is the tensor's principal value of largest size. A coupling is the size of eQVzz/h, for the isotope's tabulated quadrupole moment Q (Stone, IAEA, INDC(NDS)-0833, 2021). A site's number counts its element's sites in the structure's order.", "The remaining notes are on the crystal's structure and ground state.", "The gap in r²SCAN is typically 20 to 30% too narrow, by our tests."], "caution": "Some of these results are doubtful; see the notes after them.", "values": {"sites": {"Li1": {"Vzz_1e21_V_per_m2": -0.078, "asymmetry": 0.05, "isotope": "7Li", "quadrupole_coupling_size_MHz": 0.075, "highest_NQR_line_MHz": 0.038}, "Li2": {"Vzz_1e21_V_per_m2": 0.053, "asymmetry": 0.73, "isotope": "7Li", "quadrupole_coupling_size_MHz": 0.051, "highest_NQR_line_MHz": 0.028}, "Li3": {"Vzz_1e21_V_per_m2": 0.049, "asymmetry": 0.24, "isotope": "7Li", "quadrupole_coupling_size_MHz": 0.048, "highest_NQR_line_MHz": 0.024}, "Li4": {"Vzz_1e21_V_per_m2": 0.032, "asymmetry": 0.94, "isotope": "7Li", "quadrupole_coupling_size_MHz": 0.031, "highest_NQR_line_MHz": 0.018}, "V": {"Vzz_1e21_V_per_m2": 0.35, "asymmetry": 0.42, "isotope": "51V", "quadrupole_coupling_size_MHz": 0.439, "highest_NQR_line_MHz": 0.092}, "As1": {"Vzz_1e21_V_per_m2": -1.34, "asymmetry": 0.81, "Vzz_axis": "at 18° to its shortest bond (to V)", "isotope": "75As", "quadrupole_coupling_size_MHz": 10.1, "highest_NQR_line_MHz": 5.58}, "As2": {"Vzz_1e21_V_per_m2": 1.81, "asymmetry": 0.99, "isotope": "75As", "quadrupole_coupling_size_MHz": 13.6, "highest_NQR_line_MHz": 7.86}}}, "structure": {"cell": {"a": 13.306, "b": 6.031, "c": 11.94, "beta": 116.71}, "sites": [["Li", "4e", 0, 0.2387, 0.25], ["Li", "8f", 0.0009, 0.2503, 0.0083], ["Li", "8f", 0.2404, 0.2272, 0.1212], ["Li", "8f", 0.2502, 0.2738, 0.6241], ["V", "4e", 0, 0.7391, 0.25], ["As", "8f", 0.1171, 0.0392, 0.6941], ["As", "8f", 0.1163, 0.4828, 0.923]], "relaxed_in": "r²SCAN", "starting_structure": "a calculated one from the Materials Project"}, "ground_state": {"method": "r²SCAN", "program": "dft", "energy_above_hull_meV_per_atom": 0, "magnetic_order": "none"}, "notes_on_the_results": {"notes": ["By Löwdin's projections, As1's p orbital along the axis of Vzz holds 1.43 electrons, and the two across it 1.55 each on average; As2's p orbital along the axis of Vzz holds 1.55 electrons, and the two across it 1.49 each on average. These counts move charge from anions to cations, so they compare only between sites with like neighbours, and to about 0.03 electron. In our tests an imbalance of under 0.2 electron followed the gradient poorly.", "Where the asymmetry is near 1, Vzz's sign and axis say little."]}, "run_times": {"this_property": ["r²SCAN single point with electric field gradients (24 atoms, 100 k-points): 11 s on 16 vCPUs (Intel Xeon).", "r²SCAN single point (24 atoms, 100 k-points): 11 s on 16 vCPUs (AMD EPYC).", "Together these used 5.9 vCPU-minutes."]}}